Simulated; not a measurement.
{"subject": "A step of wet etching: the Si–N bond of Si(OH)₃–N(SiH₃)₂, attacked in water by HF with acetic acid, with 3 further water molecules", "context": "The cluster is a free molecule that stands for one site of silicon nitride, with no lattice to hold it. The etchant is met in HF diluted with acetic acid. Clusters and etchants are crossed systematically, so this needn't be a workable etch, and one step's rate isn't a film's etch rate.", "cluster_smiles": "O[Si:1](O)(O)[N:2]([SiH3])[SiH3]", "etchant_smiles": "[FH:3].CC(O)=O", "numbered_atoms": "1 is the centre, 2 leaves it, and 3 or an atom like it attacks. Protons on N, O, S and halogens are free to move, so the names are of the starting forms.", "total_charge": 0, "method": {"search": "A learned potential (OrbMol-v2), with a correction for the solvent that we fitted to DFT, searched at random for the complexes, intermediates and saddles, with protons passing directly or by way of the other molecules. It kept only paths on which the named etchant breaks the named bond, though a water may bind the centre too, and which leave the cluster's other bonds whole. So an attack by another of the molecules, on another bond or on a capping group may be faster. Most of that search ran on a quicker network that we taught to copy the potential, which then refined the lowest. All structures are closed shells, so no path by way of radicals, or of the solid's own electrons and holes, was searched.", "structures_and_vibrations": "B3LYP-D4 in PySCF, in a C-PCM continuum of water with SMD's radii (but at least 2 Å for metals), then converged the lowest candidates, followed each saddle downhill to both its ends by relaxations in short steps, and gave the vibrations, by differences of its forces. Its basis is def2-SVP on H to F, and def2-TZVP on heavier atoms without the main groups' f functions, with diffuse functions on N, chalcogens and halogens. Every structure, vibration and energy here is from DFT or beyond. ", "energies": "Final energies are single points by PySCF, in the def2-TZVPD basis with density fitting, in SMD's continuum of water at 25 °C, with SMD18's radii for Br and I and at least 2 Å for each metal. Elements past Kr have def2's scalar-relativistic core potentials, and there is no other relativity, no spin–orbit coupling and no counterpoise correction. The second continuum is C-PCM, with 1.2 times the van der Waals radii (1.32 Å for H, and at least 2.4 Å for metals) and no surface tensions. The values in a vacuum are on the same structures. There most ions with two or more negative charges don't bind their last electrons, which only the basis holds in. CCSD(T) is a composite estimate of its basis limit in a vacuum, with ωB97M-V's solvation energy added: Hartree–Fock in quadruple zeta, MP2's correlation extrapolated from triple and quadruple zeta (both by PySCF), and Psi4's DLPNO-CCSD(T) less its local MP2 in triple zeta, with its normal cut-offs, but for a tight one on pairs and looser ones on triples. The bases are jun-cc-pV(n+d)Z for H, B to F and Al to Cl, cc-pwCVnZ for the d block, and aug-cc-pwCVnZ less its highest diffuse shell for the heavier p block, with core potentials from Cu on. The d block's outer cores and the heavier p block's d shells are correlated, and other cores are frozen. On 14 small reactions of ours, the local approximation was 0.014 eV (0.6% of their mean size) from canonical CCSD(T) on average, and at most 0.04 eV (3%), and bound every complex a little too weakly.", "charges_and_bond_orders": "Charges, Wiberg's bond orders (both in intrinsic atomic orbitals) and frontier levels are ωB97M-V's in SMD. Atoms are numbered by their lines in that point's own structure, and angles are in degrees.", "free_energies": "A free energy adds to each method's energy the zero-point and thermal terms of a rigid rotor and harmonic oscillator, with Grimme's free-rotor entropy for soft modes, at 1 mol/L. Each state is the lowest arrangement that was found for it, with no symmetry number or entropy of conformers, so values are for one bond. Changes of conformer and of hydrogen bonds, the moves of protons away from an intermediate's centre or within the reactants' and products' complexes, and a metal's uptake of water are all taken to be fast.", "barriers_and_rates": "The barrier is the largest rise in free energy along the path, from the separate reactants, their complex, or any intermediate that is reached before that rise's top. B3LYP-D4, with estimated thermal terms, judges which minima off the path are so reached. But where such a minimum seemed deep enough to raise the barrier, and its way in lay within about 30 kJ/mol of that top, ωB97M-V at 25 °C settles it for all methods. Every method's barrier is along the path that is lowest by ωB97M-V, which needn't be its own lowest. Rates are Eyring's, with no tunnelling or recrossing. The continuum is that of pure water at 25 °C at every temperature, which is a rough stand-in for a hot or concentrated bath, and its own entropy is counted in the energy. Bringing molecules together costs a gas's entropy here, so a barrier from the separate reactants probably grows too fast with temperature, by roughly 15 kJ/mol in 100 K, and these rates give no reliable activation energy."}, "known_errors": "These calculations missed their check against measurements, in every method. On 31 measured rates of molecules in water, ωB97M-V's barriers are 13 kJ/mol (17%) off on average, which is over a hundredfold in rate. It orders 49 of 53 clearly different pairs of molecules' rates rightly, but its differences are about as far off as the measured ones are large. Against 19 etch rates of Si, Ge and their compounds, each taken as one site's barrier, it's 27 kJ/mol (30%) off, and orders only 16 of 21 clear pairs rightly, so it doesn't predict selectivities. Its 22 activation energies are 30 kJ/mol (51%) too low on average. No molecule tested an oxidation, fluoride's attack on Si, or any bond of Si or Ge but Si–O, and nothing tested HfO₂, ZrO₂, a low-k film or any III–V compound but AlN. For Si–N bonds, ωB97M-V's barriers are 38 kJ/mol (40%) too low on average against six etch rates of silicon nitride, and they wrongly make it faster than silica in dilute HF. In our own tests, three new searches in place of the one, with an earlier and less thorough way of following them up, moved 102 barriers by 4 kJ/mol (6%) on average, 13 of them by over 10, and by at most 26. Converging and vibrating the structures again in a triple-zeta basis on every atom moved 21 smaller cases' barriers by 1.2 kJ/mol (1.4%) on average, and by at most 4. The forces leave out the grid's response. Adding it, on a finer grid, moved 34 structures' free energies by 0.3 kJ/mol on average (0.4% of a typical barrier), and by at most 3.", "separate_reactants": {"about": "The zero of every level is the cluster alone at 1 mol/L, and the etchant together with its waters at 1 mol/L, each in the continuum. That leaves out the coming together of C₂H₄O₂ and HF from a dilute bath, whose free energy is +5 kJ/mol by ωB97M-V at 1 mol/L, from three waters round each.", "cluster": {"centre": "Si2", "centre's_charge": 1.9, "centre's_neighbours": [{"atoms": "Si2–N5", "group": "N(Si)(Si), which leaves", "length_ang": 1.715, "bond_order": 0.74, "charge": -1.35, "hydrogen_bonds_accepted": 0}, {"atoms": "Si2–O1", "group": "OH", "length_ang": 1.641, "bond_order": 0.75, "charge": -0.9, "hydrogen_bonds_accepted": 0, "angle_from_the_leaving_atom": 103}, {"atoms": "Si2–O3", "group": "OH", "length_ang": 1.64, "bond_order": 0.75, "charge": -0.91, "hydrogen_bonds_accepted": 0, "angle_from_the_leaving_atom": 114}, {"atoms": "Si2–O4", "group": "OH", "length_ang": 1.64, "bond_order": 0.75, "charge": -0.91, "hydrogen_bonds_accepted": 0, "angle_from_the_leaving_atom": 114}], "highest_filled_eV": -9.952, "lowest_empty_eV": 0.668}, "etchant_with_its_waters": {"molecules": "C₂H₄O₂ + HF + 3 H₂O", "highest_filled_eV": -10.749}}, "mechanism": "associative: the centre takes a new group, and the bond breaks afterwards", "lowest_path_found": [{"point": "the reactants' complex", "molecules": "Si₃H₉NO₃ + C₂H₄O₂ + F⁻ + H₃O⁺ + 2 H₂O", "free_energy_at_25_C_kJ_per_mol": {"ωB97M-V": 16.1, "PBE0-D3(BJ)": 8.8, "r²SCAN-D4": 6.9, "LC-ωPBE-D3(BJ)": 13.7, "ωB97M-V in C-PCM": 26.1}, "energy_without_thermal_terms_by_ωB97M-V_kJ_per_mol": -53.0, "centre": "Si2", "centre's_charge": 1.88, "centre's_neighbours": [{"atoms": "Si2–N5", "group": "N(Si)(Si), which leaves", "length_ang": 1.717, "bond_order": 0.74, "charge": -1.35, "hydrogen_bonds_accepted": 0}, {"atoms": "Si2–O1", "group": "OH", "length_ang": 1.648, "bond_order": 0.72, "charge": -0.89, "hydrogen_bonds_accepted": 1, "angle_from_the_leaving_atom": 111}, {"atoms": "Si2–O3", "group": "OH", "length_ang": 1.632, "bond_order": 0.77, "charge": -0.93, "hydrogen_bonds_accepted": 0, "angle_from_the_leaving_atom": 109}, {"atoms": "Si2–O4", "group": "OH", "length_ang": 1.639, "bond_order": 0.75, "charge": -0.91, "hydrogen_bonds_accepted": 0, "angle_from_the_leaving_atom": 108}]}, {"point": "saddle 1", "what": "Between the two ends of its descents, Si2–F8 forms.", "unstable_mode_per_cm": "127i", "that_mode_mostly_changes": ["Si2–F8"], "free_energy_at_25_C_kJ_per_mol": {"ωB97M-V": 54.8, "PBE0-D3(BJ)": 57.0, "r²SCAN-D4": 47.5, "LC-ωPBE-D3(BJ)": 59.1, "ωB97M-V in C-PCM": 62.4}, "energy_without_thermal_terms_by_ωB97M-V_kJ_per_mol": -19.5, "centre": "Si2", "centre's_charge": 1.86, "centre's_neighbours": [{"atoms": "Si2–N5", "group": "N(Si)(Si), which leaves", "length_ang": 1.719, "bond_order": 0.75, "charge": -1.33, "hydrogen_bonds_accepted": 0}, {"atoms": "Si2–O1", "group": "OH", "length_ang": 1.661, "bond_order": 0.7, "charge": -0.87, "hydrogen_bonds_accepted": 1, "angle_from_the_leaving_atom": 117}, {"atoms": "Si2–O3", "group": "OH", "length_ang": 1.671, "bond_order": 0.68, "charge": -0.92, "hydrogen_bonds_accepted": 0, "angle_from_the_leaving_atom": 100}, {"atoms": "Si2–O4", "group": "OH", "length_ang": 1.667, "bond_order": 0.7, "charge": -0.89, "hydrogen_bonds_accepted": 1, "angle_from_the_leaving_atom": 121}, {"atoms": "Si2–F8", "group": "F", "length_ang": 2.281, "bond_order": 0.17, "charge": -0.65, "hydrogen_bonds_accepted": 1, "angle_from_the_leaving_atom": 81}]}, {"point": "intermediate 1", "what": "an adduct", "molecules": "Si₃H₉NO₃F⁻ + C₂H₄O₂ + H₃O⁺ + 2 H₂O", "free_energy_at_25_C_kJ_per_mol": {"ωB97M-V": 28.9, "PBE0-D3(BJ)": 27.8, "r²SCAN-D4": 20.4, "LC-ωPBE-D3(BJ)": 31.1, "ωB97M-V in C-PCM": 31.3}, "energy_without_thermal_terms_by_ωB97M-V_kJ_per_mol": -46.0, "centre": "Si2", "centre's_charge": 1.87, "centre's_neighbours": [{"atoms": "Si2–N5", "group": "N(Si)(Si), which leaves", "length_ang": 1.754, "bond_order": 0.7, "charge": -1.33, "hydrogen_bonds_accepted": 0}, {"atoms": "Si2–O1", "group": "OH", "length_ang": 1.758, "bond_order": 0.53, "charge": -0.83, "hydrogen_bonds_accepted": 1, "angle_from_the_leaving_atom": 92}, {"atoms": "Si2–O3", "group": "OH", "length_ang": 1.702, "bond_order": 0.65, "charge": -0.86, "hydrogen_bonds_accepted": 1, "angle_from_the_leaving_atom": 121}, {"atoms": "Si2–O4", "group": "OH", "length_ang": 1.692, "bond_order": 0.67, "charge": -0.87, "hydrogen_bonds_accepted": 1, "angle_from_the_leaving_atom": 120}, {"atoms": "Si2–F8", "group": "F", "length_ang": 1.756, "bond_order": 0.46, "charge": -0.64, "hydrogen_bonds_accepted": 0, "angle_from_the_leaving_atom": 90}]}, {"point": "saddle 2", "what": "Between the two ends of its descents, H25 moves from O15 to O14 and H29 moves from O14 to N5.", "unstable_mode_per_cm": "110i", "that_mode_mostly_changes": ["N5–H29", "O15–H25"], "free_energy_at_25_C_kJ_per_mol": {"ωB97M-V": 63.4, "PBE0-D3(BJ)": 64.8, "r²SCAN-D4": 54.1, "LC-ωPBE-D3(BJ)": 65.3, "ωB97M-V in C-PCM": 71.8}, "energy_without_thermal_terms_by_ωB97M-V_kJ_per_mol": -12.1, "centre": "Si2", "centre's_charge": 1.85, "centre's_neighbours": [{"atoms": "Si2–N5", "group": "N(Si)(Si), which leaves", "length_ang": 1.869, "bond_order": 0.53, "charge": -1.29, "hydrogen_bonds_accepted": 1}, {"atoms": "Si2–O1", "group": "OH", "length_ang": 1.657, "bond_order": 0.73, "charge": -0.93, "hydrogen_bonds_accepted": 0, "angle_from_the_leaving_atom": 92}, {"atoms": "Si2–O3", "group": "OH", "length_ang": 1.687, "bond_order": 0.66, "charge": -0.86, "hydrogen_bonds_accepted": 1, "angle_from_the_leaving_atom": 90}, {"atoms": "Si2–O4", "group": "OH", "length_ang": 1.671, "bond_order": 0.71, "charge": -0.9, "hydrogen_bonds_accepted": 0, "angle_from_the_leaving_atom": 92}, {"atoms": "Si2–F8", "group": "F", "length_ang": 1.83, "bond_order": 0.41, "charge": -0.62, "hydrogen_bonds_accepted": 1, "angle_from_the_leaving_atom": 177}], "other_changing_bonds": [{"atoms": "N5–H29", "length_ang": 1.55, "bond_order": 0.23}, {"atoms": "O14–H25", "length_ang": 1.07, "bond_order": 0.58}, {"atoms": "O14–H29", "length_ang": 1.074, "bond_order": 0.59}, {"atoms": "O15–H25", "length_ang": 1.42, "bond_order": 0.26}]}, {"point": "intermediate 2", "what": "an adduct", "molecules": "Si₃H₁₀NO₃F + C₂H₄O₂ + 3 H₂O", "free_energy_at_25_C_kJ_per_mol": {"ωB97M-V": 10.9, "PBE0-D3(BJ)": 19.8, "r²SCAN-D4": 14.6, "LC-ωPBE-D3(BJ)": 14.6, "ωB97M-V in C-PCM": 13.7}, "energy_without_thermal_terms_by_ωB97M-V_kJ_per_mol": -63.8, "centre": "Si2", "centre's_charge": 1.88, "centre's_neighbours": [{"atoms": "Si2–N5", "group": "NH(Si)(Si), which leaves", "length_ang": 1.976, "bond_order": 0.42, "charge": -1.1, "hydrogen_bonds_accepted": 0}, {"atoms": "Si2–O1", "group": "OH", "length_ang": 1.652, "bond_order": 0.73, "charge": -0.89, "hydrogen_bonds_accepted": 1, "angle_from_the_leaving_atom": 90}, {"atoms": "Si2–O3", "group": "OH", "length_ang": 1.673, "bond_order": 0.68, "charge": -0.87, "hydrogen_bonds_accepted": 1, "angle_from_the_leaving_atom": 87}, {"atoms": "Si2–O4", "group": "OH", "length_ang": 1.662, "bond_order": 0.71, "charge": -0.9, "hydrogen_bonds_accepted": 0, "angle_from_the_leaving_atom": 86}, {"atoms": "Si2–F8", "group": "F", "length_ang": 1.741, "bond_order": 0.48, "charge": -0.6, "hydrogen_bonds_accepted": 1, "angle_from_the_leaving_atom": 177}], "imaginary_modes_counted_as_real_per_cm": ["20i"]}, {"point": "saddle 3", "what": "Between the two ends of its descents, Si2–N5 breaks.", "unstable_mode_per_cm": "203i", "that_mode_mostly_changes": ["Si2–N5"], "free_energy_at_25_C_kJ_per_mol": {"ωB97M-V": 18.0, "PBE0-D3(BJ)": 29.3, "r²SCAN-D4": 22.3, "LC-ωPBE-D3(BJ)": 25.7, "ωB97M-V in C-PCM": 24.5}, "energy_without_thermal_terms_by_ωB97M-V_kJ_per_mol": -52.6, "centre": "Si2", "centre's_charge": 1.94, "centre's_neighbours": [{"atoms": "Si2–N5", "group": "NH(Si)(Si), which leaves", "length_ang": 2.404, "bond_order": 0.2, "charge": -1.14, "hydrogen_bonds_accepted": 0}, {"atoms": "Si2–O1", "group": "OH", "length_ang": 1.628, "bond_order": 0.77, "charge": -0.92, "hydrogen_bonds_accepted": 0, "angle_from_the_leaving_atom": 81}, {"atoms": "Si2–O3", "group": "OH", "length_ang": 1.645, "bond_order": 0.74, "charge": -0.9, "hydrogen_bonds_accepted": 0, "angle_from_the_leaving_atom": 80}, {"atoms": "Si2–O4", "group": "OH", "length_ang": 1.657, "bond_order": 0.69, "charge": -0.87, "hydrogen_bonds_accepted": 1, "angle_from_the_leaving_atom": 80}, {"atoms": "Si2–F8", "group": "F", "length_ang": 1.658, "bond_order": 0.57, "charge": -0.61, "hydrogen_bonds_accepted": 0, "angle_from_the_leaving_atom": 178}]}, {"point": "the products' complex", "molecules": "SiH₃O₃F + C₂H₄O₂ + Si₂H₇N + 3 H₂O", "free_energy_at_25_C_kJ_per_mol": {"ωB97M-V": -27.7, "PBE0-D3(BJ)": -26.4, "r²SCAN-D4": -33.0, "LC-ωPBE-D3(BJ)": -20.7, "ωB97M-V in C-PCM": -19.9}, "energy_without_thermal_terms_by_ωB97M-V_kJ_per_mol": -98.5, "centre": "Si2", "centre's_charge": 1.99, "centre's_neighbours": [{"atoms": "Si2–N5", "group": "NH(Si)(Si), which leaves", "length_ang": 4.188, "bond_order": 0, "charge": -1.16, "hydrogen_bonds_accepted": 1}, {"atoms": "Si2–O1", "group": "OH", "length_ang": 1.623, "bond_order": 0.77, "charge": -0.92, "hydrogen_bonds_accepted": 0}, {"atoms": "Si2–O3", "group": "OH", "length_ang": 1.627, "bond_order": 0.76, "charge": -0.92, "hydrogen_bonds_accepted": 1}, {"atoms": "Si2–O4", "group": "OH", "length_ang": 1.617, "bond_order": 0.79, "charge": -0.93, "hydrogen_bonds_accepted": 0}, {"atoms": "Si2–F8", "group": "F", "length_ang": 1.611, "bond_order": 0.62, "charge": -0.59, "hydrogen_bonds_accepted": 0}]}], "barrier": {"at_25_C_kJ_per_mol": {"ωB97M-V": 63.4, "PBE0-D3(BJ)": 64.8, "r²SCAN-D4": 54.1, "LC-ωPBE-D3(BJ)": 65.3, "ωB97M-V in C-PCM": 71.8}, "range_over_the_methods_kJ_per_mol": 17.7, "that_range_as_percent_of_ωB97M-V's_barrier": 28, "by_ωB97M-V_it_runs": "from the separate reactants to saddle 2", "its_parts_by_ωB97M-V_kJ_per_mol": {"energy_in_a_vacuum": -20.9, "the_continuum": 8.8, "zero_point_energy": 12.0, "thermal_enthalpy": -4.9, "minus_T_times_entropy": 68.4}, "the_same_rise_by_the_structures'_B3LYP-D4_kJ_per_mol": 74.7}, "rates": [{"celsius": 25, "barrier_by_ωB97M-V_kJ_per_mol": 63.4, "log10_of_the_rate_per_second_with_1_mol_per_L_of_etchant_with_its_parts_together": {"ωB97M-V": 1.7, "PBE0-D3(BJ)": 1.4, "r²SCAN-D4": 3.3, "LC-ωPBE-D3(BJ)": 1.4, "ωB97M-V in C-PCM": 0.2}}, {"celsius": 80, "barrier_by_ωB97M-V_kJ_per_mol": 76.1, "log10_of_the_rate_per_second_with_1_mol_per_L_of_etchant_with_its_parts_together": {"ωB97M-V": 1.6, "PBE0-D3(BJ)": 1.4, "r²SCAN-D4": 3.0, "LC-ωPBE-D3(BJ)": 1.3, "ωB97M-V in C-PCM": 0.4}}], "another_path": {"mechanism": "associative: the centre takes a new group, and the bond breaks afterwards", "points": ["the reactants' complex", {"point": "saddle 4", "what": "Between the two ends of its descents, Si2–F8 forms.", "unstable_mode_per_cm": "112i", "that_mode_mostly_changes": ["Si2–F8"], "free_energy_at_25_C_kJ_per_mol": {"ωB97M-V": 64.0, "PBE0-D3(BJ)": 67.8, "r²SCAN-D4": 60.5, "LC-ωPBE-D3(BJ)": 66.4, "ωB97M-V in C-PCM": 66.2}, "energy_without_thermal_terms_by_ωB97M-V_kJ_per_mol": -6.5, "centre": "Si2", "centre's_charge": 1.87, "centre's_neighbours": [{"atoms": "Si2–N5", "group": "NH(Si)(Si), which leaves", "length_ang": 1.852, "bond_order": 0.53, "charge": -1.12, "hydrogen_bonds_accepted": 0}, {"atoms": "Si2–O1", "group": "OH", "length_ang": 1.616, "bond_order": 0.8, "charge": -0.92, "hydrogen_bonds_accepted": 0, "angle_from_the_leaving_atom": 101}, {"atoms": "Si2–O3", "group": "OH", "length_ang": 1.643, "bond_order": 0.73, "charge": -0.88, "hydrogen_bonds_accepted": 1, "angle_from_the_leaving_atom": 97}, {"atoms": "Si2–O4", "group": "OH", "length_ang": 1.616, "bond_order": 0.81, "charge": -0.91, "hydrogen_bonds_accepted": 0, "angle_from_the_leaving_atom": 98}, {"atoms": "Si2–F8", "group": "F", "length_ang": 2.453, "bond_order": 0.14, "charge": -0.65, "hydrogen_bonds_accepted": 2, "angle_from_the_leaving_atom": 172}]}, "intermediate 2", "saddle 3", "the products' complex"], "barrier_at_25_C_kJ_per_mol": {"ωB97M-V": 64.0, "PBE0-D3(BJ)": 67.8, "r²SCAN-D4": 60.5, "LC-ωPBE-D3(BJ)": 66.4, "ωB97M-V in C-PCM": 66.2}}, "net_reaction": {"about": "That bond's reaction with the neutral reagent, between separate molecules in the continuum with no explicit water, each at 1 mol/L but for water, which is pure. Against eight measured equilibria, ωB97M-V's net reactions are 28 kJ/mol (109%) too favourable for the four in which HF replaces a borate's OH, and 6 (47%) off on average for the rest. Against the NBS tables (Wagman et al., J. Phys. Chem. Ref. Data 11, Suppl. 2, 1982), ωB97M-V in SMD hydrates a lone HF 14 kJ/mol (43%) too weakly, and a water 4 kJ/mol (16%) too strongly, which by itself makes the side with HF too high.", "smiles": "F + O[Si](O)(O)N([SiH3])[SiH3] >> O[Si](O)(O)F + [SiH3]N[SiH3]", "free_energy_at_25_C_kJ_per_mol": {"ωB97M-V": -73.8, "PBE0-D3(BJ)": -70.1, "r²SCAN-D4": -79.3, "LC-ωPBE-D3(BJ)": -67.3, "CCSD(T)": -74.5, "ωB97M-V in C-PCM": -73.9}, "energy_without_thermal_terms_by_ωB97M-V_kJ_per_mol": -60.0}, "other_saddles_or_held_points": {"about": "These are the structures' own B3LYP-D4 energies, with no thermal terms, above the reactants' complex. None is on the paths above.", "list": [{"between": ["the products' complex", "an adduct"], "is_a_saddle": true, "energy_kJ_per_mol": 51.4, "changing_bonds_ang": ["Si–N 2.05", "O–H 1.18", "O–H 1.56", "O–H 1.23", "O–H 1.02"]}, {"between": ["the reactants' complex", "an adduct"], "is_a_saddle": true, "energy_kJ_per_mol": 57.5, "changing_bonds_ang": ["Si–F 2.13", "O–H 1.45", "O–H 1.06"]}, {"between": ["intermediate 1", "an adduct"], "is_a_saddle": true, "energy_kJ_per_mol": 71.7, "changing_bonds_ang": ["O–H 1.09", "O–H 1.36", "O–H 1.35", "O–H 1.09"]}, {"between": ["an adduct", "an adduct"], "is_a_saddle": true, "energy_kJ_per_mol": 77.6, "changing_bonds_ang": ["N–H 1.23", "O–H 1.29"]}]}, "starts_in_the_search": 8324, "series": ["Si–N(SiH₃)₂, with NH₂ or OH on the centre, in which what changes is the number of OH groups on the centre", "Si(OH)₃ bound to N, in which what changes is the group that leaves", "Si(OH)₃ bound to SiH₃ through a bridge, in which what changes is the bridge", "Si(OH)₃–N(SiH₃)₂ with each etchant"], "structures_ang": {"the separate cluster": ["O 1.370 1.654 0.759", "Si 0.498 1.068 -0.501", "O 1.405 0.837 -1.848", "O -0.605 2.141 -1.068", "N -0.192 -0.372 0.126", "Si 0.093 -0.876 1.779", "Si -1.209 -1.384 -0.876", "H 1.863 2.482 0.658", "H 2.133 0.199 -1.802", "H -1.312 2.427 -0.471", "H 1.529 -1.132 2.041", "H -0.408 0.120 2.756", "H -0.659 -2.144 1.958", "H -0.630 -2.744 -1.007", "H -2.565 -1.513 -0.288", "H -1.310 -0.761 -2.216"], "the reactants' complex": ["O 1.167 -1.106 0.296", "Si -0.217 -1.989 0.144", "O -1.244 -1.683 1.375", "O 0.211 -3.570 0.175", "N -1.003 -1.667 -1.347", "Si -0.139 -1.702 -2.866", "Si -2.732 -1.399 -1.383", "F -1.027 0.765 2.215", "C -0.656 2.550 -2.162", "C -0.315 1.944 -0.835", "O 0.795 1.452 -0.589", "O -1.296 1.953 0.032", "O 1.162 1.082 3.256", "O 2.343 -1.153 2.766", "O 2.306 2.582 1.498", "H 2.046 -1.217 1.825", "H -1.222 -0.761 1.750", "H 0.696 -3.908 0.943", "H -0.217 -0.389 -3.552", "H -0.711 -2.728 -3.774", "H 1.279 -2.032 -2.595", "H -3.477 -2.566 -0.850", "H -3.132 -0.194 -0.623", "H -3.096 -1.208 -2.810", "H -1.091 1.473 0.912", "H -1.254 1.813 -2.723", "H -1.271 3.451 -2.032", "H 0.256 2.774 -2.729", "H 1.094 -0.147 0.073", "H 0.212 0.940 2.844", "H 1.664 0.196 3.140", "H 3.310 -1.085 2.732", "H 1.631 1.739 2.630", "H 2.105 3.530 1.555", "H 1.823 2.260 0.707"], "saddle 1": ["O 0.988 -0.183 -0.279", "Si 0.132 -1.606 -0.322", "O 1.376 -2.713 -0.184", "O -0.671 -1.935 1.101", "N -0.516 -2.080 -1.843", "Si -0.258 -3.721 -2.382", "Si -1.390 -0.970 -2.869", "F -1.643 -0.177 -0.420", "C -1.182 4.373 0.153", "C -0.978 2.900 -0.032", "O 0.123 2.350 0.115", "O -2.049 2.227 -0.359", "O 2.065 2.678 2.003", "O 2.494 0.169 1.803", "O 0.949 -1.256 3.287", "H 2.008 -0.002 0.923", "H 1.651 -2.966 0.708", "H -1.469 -1.387 1.182", "H -1.253 -4.005 -3.447", "H -0.481 -4.691 -1.284", "H 1.093 -3.947 -2.954", "H -2.858 -0.949 -2.666", "H -0.829 0.399 -2.849", "H -1.187 -1.476 -4.258", "H -1.857 1.199 -0.404", "H -0.236 4.869 0.398", "H -1.606 4.800 -0.770", "H -1.916 4.539 0.957", "H 0.500 0.675 -0.225", "H 1.336 2.741 1.339", "H 1.678 2.970 2.843", "H 1.951 -0.369 2.489", "H 2.353 1.177 1.984", "H 1.360 -2.049 3.666", "H 0.323 -1.586 2.598"], "intermediate 1": ["O -0.099 -0.439 -0.109", "Si 1.260 -0.262 0.992", "O 2.066 0.677 -0.177", "O 0.293 0.529 2.134", "N 1.478 -1.999 1.080", "Si 2.412 -2.683 2.378", "Si 0.819 -2.998 -0.183", "F 2.640 -0.031 2.054", "C -0.357 3.423 -3.303", "C 0.089 2.340 -2.370", "O -0.605 1.360 -2.083", "O 1.296 2.507 -1.875", "O -2.358 0.482 2.644", "O -3.271 0.905 -1.513", "O -2.489 -0.737 0.368", "H -1.417 -0.669 0.193", "H 2.946 0.964 0.110", "H 0.783 0.785 2.929", "H 2.029 -2.125 3.698", "H 3.882 -2.546 2.211", "H 2.124 -4.142 2.429", "H 1.453 -4.339 -0.054", "H 1.154 -2.506 -1.542", "H -0.646 -3.217 -0.098", "H 1.552 1.762 -1.232", "H 0.320 3.449 -4.172", "H -1.386 3.245 -3.636", "H -0.281 4.398 -2.799", "H -0.168 0.209 -0.847", "H -2.520 -0.073 3.422", "H -1.369 0.514 2.540", "H -3.746 0.489 -2.249", "H -2.386 1.144 -1.873", "H -2.893 -0.130 -0.337", "H -2.605 -0.286 1.271"], "saddle 2": ["O -0.364 1.492 -0.043", "Si 0.206 0.752 1.326", "O 0.845 -0.807 1.240", "O 0.280 1.602 2.762", "N -1.475 0.050 1.744", "Si -2.649 1.194 2.380", "Si -1.474 -1.502 2.569", "F 1.887 1.365 0.944", "C 3.102 0.556 -3.597", "C 2.417 0.987 -2.337", "O 1.252 1.385 -2.298", "O 3.162 0.879 -1.253", "O 0.627 -2.480 -0.935", "O -2.508 -0.367 -0.630", "O -0.772 -0.711 -2.380", "H 0.290 1.654 -0.751", "H 1.812 -0.841 1.261", "H 1.072 2.151 2.859", "H -2.579 1.312 3.858", "H -2.450 2.529 1.773", "H -4.016 0.723 2.035", "H -1.287 -2.629 1.628", "H -2.823 -1.658 3.183", "H -0.485 -1.585 3.670", "H -1.761 -0.487 -1.387", "H 4.143 0.910 -3.614", "H 3.124 -0.547 -3.612", "H 2.552 0.915 -4.475", "H -2.058 -0.233 0.336", "H 0.639 -1.938 -0.111", "H 0.096 -3.261 -0.718", "H -0.215 -1.414 -1.943", "H -3.055 -1.172 -0.613", "H -0.182 0.065 -2.450", "H 2.648 1.110 -0.423"], "intermediate 2": ["O -0.038 0.458 -0.502", "Si 0.467 0.260 1.058", "O 0.837 -1.287 1.578", "O 0.416 1.531 2.127", "N -1.396 -0.110 1.602", "Si -2.446 1.360 1.593", "Si -1.517 -1.047 3.147", "F 2.136 0.579 0.675", "C 3.603 1.665 -3.787", "C 2.814 1.307 -2.565", "O 1.597 1.135 -2.559", "O 3.551 1.186 -1.471", "O -2.200 -0.119 -2.080", "O -2.653 -2.066 -0.141", "O -0.229 -3.420 0.087", "H 0.636 0.705 -1.182", "H 1.783 -1.494 1.622", "H 1.220 2.070 2.173", "H -2.001 2.299 0.549", "H -3.819 0.887 1.305", "H -2.396 1.966 2.938", "H -1.393 -2.485 2.853", "H -2.870 -0.770 3.689", "H -0.501 -0.562 4.097", "H -1.838 -2.617 -0.173", "H 4.169 2.590 -3.602", "H 4.334 0.867 -3.991", "H 2.938 1.792 -4.649", "H -1.798 -0.763 0.890", "H -1.443 0.163 -1.513", "H -2.836 0.611 -2.033", "H 0.285 -3.467 -0.734", "H -2.595 -1.472 -0.923", "H 0.194 -2.703 0.608", "H 2.990 0.949 -0.686"], "saddle 3": ["O 0.525 -0.066 1.200", "Si -1.039 0.064 1.634", "O -1.676 -1.080 2.629", "O -2.050 0.767 0.526", "N -1.243 -1.752 0.074", "Si -2.865 -1.778 -0.631", "Si -0.627 -3.243 0.791", "F -0.953 1.321 2.712", "C 2.598 0.492 -1.728", "C 1.810 -0.764 -1.979", "O 0.502 -0.633 -2.156", "O 2.312 -1.882 -2.019", "O 0.929 3.500 -0.468", "O -0.621 1.637 -1.740", "O 2.122 2.097 1.634", "H 1.108 0.703 1.416", "H -1.759 -0.822 3.560", "H -2.532 1.550 0.834", "H -3.880 -1.521 0.411", "H -2.942 -0.792 -1.728", "H -3.132 -3.130 -1.195", "H -0.149 -4.153 -0.282", "H 0.495 -2.971 1.712", "H -1.746 -3.900 1.503", "H 3.068 1.914 1.512", "H 3.672 0.273 -1.725", "H 2.303 0.910 -0.754", "H 2.364 1.248 -2.493", "H -0.580 -1.407 -0.635", "H 1.633 3.856 -1.032", "H -0.031 2.315 -1.323", "H -1.218 1.360 -1.012", "H 0.146 0.319 -2.025", "H 2.057 2.519 2.506", "H 1.398 3.047 0.268"], "the products' complex": ["O -0.161 1.824 0.823", "Si 1.167 1.982 1.742", "O 2.528 1.813 0.867", "O 1.189 0.995 3.022", "N -1.507 -1.115 0.851", "Si -1.865 -2.561 -0.053", "Si -2.595 -0.222 1.879", "F 1.125 3.456 2.393", "C -1.062 0.015 -3.569", "C -0.150 0.208 -2.396", "O 0.456 -0.885 -2.001", "O 0.001 1.302 -1.837", "O 2.425 2.736 -1.613", "O 2.187 -0.875 -0.088", "O 0.911 -1.586 2.297", "H -0.064 1.623 -0.139", "H 2.566 2.214 -0.051", "H 1.104 0.020 2.858", "H -2.489 -2.285 -1.373", "H -2.808 -3.364 0.760", "H -0.618 -3.330 -0.278", "H -3.274 0.888 1.164", "H -3.621 -1.183 2.353", "H -1.876 0.340 3.046", "H 2.489 0.012 0.196", "H -1.920 -0.596 -3.243", "H -1.420 0.980 -3.944", "H -0.544 -0.543 -4.363", "H 1.098 -0.763 -1.211", "H 3.133 2.395 -2.181", "H 1.624 2.233 -1.868", "H -0.012 -1.600 1.945", "H 1.818 -1.281 0.729", "H 0.994 -2.346 2.892", "H -0.829 -0.500 0.391"], "saddle 4": ["O -0.464 1.086 -0.442", "Si -0.166 0.356 0.969", "O 0.591 -1.101 0.907", "O 0.048 1.307 2.258", "N -1.847 -0.286 1.410", "Si -3.010 1.011 1.963", "Si -1.832 -1.730 2.534", "F 2.164 0.903 0.434", "C 2.743 0.180 -4.151", "C 2.139 0.419 -2.798", "O 0.918 0.354 -2.595", "O 3.004 0.685 -1.855", "O 2.259 2.829 2.150", "O -2.765 -1.340 -0.988", "O -0.235 -2.170 -1.688", "H 0.108 0.855 -1.223", "H 1.553 -1.006 0.799", "H 0.829 1.920 2.318", "H -2.703 2.248 1.225", "H -4.357 0.500 1.638", "H -2.826 1.155 3.419", "H -3.194 -1.789 3.109", "H -0.829 -1.470 3.582", "H -1.543 -2.925 1.725", "H -3.353 -2.100 -0.862", "H 3.444 0.991 -4.397", "H 3.323 -0.757 -4.117", "H 1.963 0.102 -4.917", "H -2.244 -0.664 0.497", "H 2.463 2.157 1.449", "H 2.895 2.663 2.863", "H 0.123 -2.036 -0.788", "H -1.917 -1.718 -1.333", "H 0.131 -1.416 -2.188", "H 2.587 0.789 -0.904"]}, "run_times": ["search by a learned potential (OrbMol-v2) plus a model of solvation (35 atoms): 1,241 s on 32 vCPUs (Intel Xeon).", "convergence of saddles, with the descents to their ends, by B3LYP-D4 in C-PCM water, in PySCF, 8 runs (35 atoms): 972 to 1,944 s each on 16 vCPUs (AMD EPYC, Intel Xeon).", "relaxation of the lowest candidates by B3LYP-D4 in C-PCM water, in PySCF, 5 runs (35 atoms): 146 to 792 s each on 16 vCPUs (AMD EPYC, Intel Xeon).", "vibrations by B3LYP-D4 in C-PCM water, in PySCF, 8 runs (35 atoms): 1,184 to 1,927 s each on 32 vCPUs (AMD EPYC, Intel Xeon).", "def2-TZVPD single points in PySCF, in four functionals in SMD water, and in ωB97M-V also in C-PCM and a vacuum, 11 runs (35 atoms): 815 to 1,737 s each on 8 vCPUs (AMD EPYC, Intel Xeon).", "search by a learned potential (OrbMol-v2) plus a model of solvation, 2 runs (16 to 19 atoms): 198 to 799 s each on 16 vCPUs (AMD EPYC).", "relaxation of the lowest candidates by B3LYP-D4 in C-PCM water, in PySCF, 5 runs (2 to 19 atoms): 12 to 279 s each on 4 vCPUs (AMD EPYC, Intel Xeon).", "vibrations by B3LYP-D4 in C-PCM water, in PySCF, 2 runs (16 to 19 atoms): 214 to 222 s each on 16 vCPUs (AMD EPYC, Intel Xeon).", "search by a learned potential (OrbMol-v2) plus a model of solvation, 3 runs (2 to 10 atoms): 11 to 142 s each on 4 vCPUs (AMD EPYC).", "vibrations by B3LYP-D4 in C-PCM water, in PySCF, 3 runs (2 to 10 atoms): 7 to 86 s each on 4 vCPUs (AMD EPYC).", "def2-TZVPD single points in PySCF, in four functionals in SMD water, and in ωB97M-V also in C-PCM and a vacuum, 5 runs (2 to 19 atoms): 11 to 358 s each on 4 vCPUs (AMD EPYC)."]}